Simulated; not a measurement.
{"step": "CH3CH(CH3)OH* → CH3CH(CH2)OH* + H*", "covered_by": "CO*, 12 in the cell, or 10.7 a nm²", "face": "Mo(110)", "about": "Part of a network of reactions for the thermal atomic layer deposition of Mo on itself. The slab was cut from the crystal at rev-vdW-DF2's lattice (a = 3.149 Å), and is 6.7 Å thick, with its lowest 50% of atoms held. In rev-vdW-DF2's tests of this slab with Cl, CO and an adatom, a finer k-mesh than the energies' moved an energy of adsorption by up to 0.03 eV (1.5%), a wider cell (where the site was the same) by 0.02 eV (0.8%), and more held layers by 0.02 eV (0.9%), where the percentages are of those energies' mean size. ", "method": "Plane-wave PAW DFT in our DFT code. rev-vdW-DF2 made the structures and vibrations, from starts that learned potentials proposed, and r²SCAN+rVV10, optB88-vdW and RPBE are single points on those structures. optB88-vdW is close kin to rev-vdW-DF2, so their agreement shows little. RPBE has no dispersion, so it binds large fragments too weakly, to the slab and to each other. A star marks what is adsorbed. Energies are electronic, with no zero-point energy unless they say so. PET-MAD ran with D3 dispersion. The slab is Mo64, with its lowest 32 atoms held, in a cell of 1.12 nm² by 25 Å, with a dipole correction. Its k-mesh is 2×2 shifted for structures and 3×3 for energies, which are extrapolated from a Gaussian smearing of 0.2 eV. Each energy had a search for lower electronic states. rev-vdW-DF2's also tested for a magnet, and the other methods have spin only where it found one. In a bond or a structure the slab's atoms are marked (s) and the layer's (l), and z is from the slab's highest atom under the layer alone. Atoms count as bonded within 1.22 times the sum of their covalent radii plus 0.1 Å, and hollows of different stacking aren't told apart. Wavenumbers are with the slab held still, so by the reduced mass the stretch of a bond to one of its atoms is too low, by up to about half where that atom is much the lighter. The layer is held still too, so the stretch of a heavy atom's bond to one of its light atoms can be several times too low. The layer's copies are spectators, and whatever the equation names is added to them. Every structure has that same count, which stay whole on the slab but are arranged anew, and its energy is taken against the layer alone, as its own search arranged it, which needn't be the lowest way. What is added can squeeze the spectators into the rest of a small cell, which can cost more than on a wide face at this coverage. Only a metal atom that is added, bare or in a complex, may bond to spectators, and not if one of its ligands is their like. Any other bond to one counts as another species, and so as another step. Whether such a layer would form, or last at a process's temperature, isn't tested here. Each reactant and product is at its lowest found, in a cell of its own with the whole layer.", "the_layer_alone_in_rev-vdW-DF2": {"copies_by_their_bonds": {"C to 1 Mo": 8, "C to 3 Mo": 4}}, "search": "The learned potential PET-MAD began 18 scans and 40 guesses with the bonds half made, tried tops in 112 further arrangements of the spectators, and refined the lowest. DFT tried 2 of its lowest paths, and a lower one may exist. Moves between sites, of the spectators too, are taken to be faster than the step.", "known_errors": ["Against 15 barriers of small molecules on Ru, Rh, Ir and NiAl, derived from measurements (three are those of functionals that match molecular beams, one of them RPBE), the mean absolute error was 0.41 eV (46% of the mean size) in rev-vdW-DF2, 0.50 (55%) in r²SCAN+rVV10, 0.35 (39%) in optB88-vdW and 0.16 (18%) in RPBE. On average rev-vdW-DF2 put the 7 from the gas 0.56 eV (77%) too low, the 5 splittings on the surface 0.29 eV (31%) too low and the 3 recombinations 0.28 eV (22%) too high. In rev-vdW-DF2, 29 differences between them of over 0.2 eV (0.87 on average) were 58% off, and 86% had the right sign. So rev-vdW-DF2 missed our pass mark (0.2 eV and 25%, with differences under 50% off and 85% right in sign). RPBE met it. Trends between faces are barely tested. No measured case had a halogen, a precursor or a large ligand, or was on Mo or a silicide.", "That check is of clean faces. Among spectators only two values were checked, water's binding among O on Ru and CO's barrier to burning among O on Rh (with 0.44 of a layer, against the measured 0.5), and the mean absolute error was 0.18 eV (20% of the mean size) in rev-vdW-DF2, 0.33 (37%) in r²SCAN+rVV10, 0.18 (21%) in optB88-vdW and 0.27 (30%) in RPBE. These are too few for a pass.", "A lower arrangement may exist. A fragment that is no step's reactant has seldom had such a start.", "Of 161 random states and tops on covered faces, a search twice as long from another seed found one lower by over 0.1 eV for 29 (18%), by 1.12 eV at most, and only a higher one for 25. It found one for 1 of the 2 that had none.", "In 14 random cases with no spin in the narrower cells, VASP's r²SCAN+rVV10 gave the saddles' heights over their two ends within 0.008 eV of this program's on average (1.0% of their mean size), and 0.04 eV at worst."], "outcome": "The top is a saddle that was converged on DFT's forces, with a negative curvature along its mode. DFT relaxations from its two sides gave the structures before and after it. Those could stop at 0.05 eV/Å, so either may be a shelf and no true minimum.", "top_above_the_reactants_eV": {"covered": {"rev-vdW-DF2": 0.98, "r²SCAN+rVV10": 0.77, "optB88-vdW": 1.21, "RPBE": 2.98, "range": "2.21 eV, 149% of their mean size (0.44 eV without RPBE)"}, "clean": {"rev-vdW-DF2": 0.69, "r²SCAN+rVV10": 0.69, "optB88-vdW": 0.77, "RPBE": 0.97}}, "top_above_the_free_molecule_eV": {"covered": {"rev-vdW-DF2": 0.73, "r²SCAN+rVV10": 0.5, "optB88-vdW": 0.85, "RPBE": 3.1, "range": "2.60 eV, 201% of their mean size (0.35 eV without RPBE)", "signs": "agree"}, "clean": {"rev-vdW-DF2": -0.34, "r²SCAN+rVV10": -0.5, "optB88-vdW": -0.31, "RPBE": 0.84}}, "rise_of_the_top_from_the_clean_face_eV": {"rev-vdW-DF2": 1.07, "r²SCAN+rVV10": 1.0, "optB88-vdW": 1.16, "RPBE": 2.26, "range": "1.26 eV, 92% of their mean size (0.16 eV without RPBE)", "signs": "agree"}, "rates": {"about": "By transition-state theory, at kT/h over the highest in free energy of the top and the two sides, with no tunnelling, diffusion or count of equivalent paths. Where two fragments meet, a constant is per site, and is to be multiplied by both coverages. The adsorbate's atoms vibrate harmonically on a rigid slab, with imaginary modes and those under 50 cm⁻¹ raised to that, which understates the entropy of what is loosely bound. They leave out the layer's own vibrations and the entropy of its arrangements. The products apart have no energy here, so no rise to them is counted.", "°C": [200, 300, 400], "forward": {"rev-vdW-DF2_zero_point_change_to_the_top_eV": -0.11, "rev-vdW-DF2_prefactor_over_the_top_at_300_°C_per_s": "1.0e+10", "log10_rate_constant_per_s": {"rev-vdW-DF2": [0.8, 2.4, 3.5], "r²SCAN+rVV10": [3.0, 4.2, 5.0], "optB88-vdW": [-1.7, 0.3, 1.7], "RPBE": [-20.6, -15.3, -11.5], "range": [23.6, 19.5, 16.5], "range_without_RPBE": [4.7, 3.9, 3.3]}}, "from_the_gas": {"about": "Of an ideal gas that is trapped at every collision, and then either leaves or takes this step, on 15 sites a nm². It assumes a free way to where the path begins, which may be a ready hole in the layer, so the real chance may be orders of magnitude lower.", "collisions_per_site_and_s_at_10_Pa": [10000.0, 9500.0, 8700.0], "log10_chance_per_collision_if_the_way_in_is_free": {"rev-vdW-DF2": [-12.9, -11.5, -10.6], "r²SCAN+rVV10": [-10.5, -9.6, -8.9], "optB88-vdW": [-14.1, -12.6, -11.5], "RPBE": [-38.1, -32.4, -28.3], "range": [27.6, 22.8, 19.4], "range_without_RPBE": [3.6, 3.0, 2.6]}}}, "in_rev-vdW-DF2": {"apart": {"CH3CH(CH3)OH*": "it lies clear of the slab", "H*": "H to 3 Mo"}, "along_the_path": {"before": {"eV_against_the_top_on_the_structures_mesh": -0.64, "parting_C1–H4_Å": 1.12, "bonded": "O to 2 Mo"}, "top": {"eV_against_the_top_on_the_structures_mesh": 0.0, "parting_C1–H4_Å": 1.62, "bonded": "C to 1 Mo; H to 2 Mo; O to 2 Mo"}, "after": {"eV_against_the_top_on_the_structures_mesh": -0.21, "parting_C1–H4_Å": 2.28, "bonded": "C to 1 Mo; H to 3 Mo; O to 2 Mo"}}, "at_the_top": {"bonds_to_the_slab_Å": {"C1–Mo(s)": [2.36], "H4–Mo(s)": [1.83, 1.94], "O11–Mo(s)": [2.34, 2.35]}, "own_bonds_Å": {"C1–C5": 1.5, "C5–C7": 1.51, "C5–O11": 1.54}, "bader_charge_e": -0.22, "bader_charges_e": {"C1": -0.25, "C5": 0.32, "C7": 0.01, "O11": -1.08}, "work_function_eV": {"the_layer_alone": 6.63, "with_it": 5.89}, "wavenumbers_cm-1": "524i 130 145 180 218 228 264 312 363 438 497 541 595 668 835 900 963 989 1078 1095 1151 1237 1315 1354 1362 1393 1435 1443 1540 2951 2978 3007 3052 3083 3118 3490", "to_the_nearest_spectators_Å": ["H3–O(l) 2.11", "H12–C(l) 2.12", "H4–C(l) 2.16"], "structure_Å": "C1 0.00 0.00 2.36; H2 -0.96 0.14 2.89; H3 0.29 -1.04 2.51; H4 -0.57 1.03 1.25; C5 1.01 0.95 2.94; H6 0.60 1.96 2.98; C7 1.58 0.63 4.30; H8 2.28 1.42 4.62; H9 2.06 -0.35 4.35; H10 0.74 0.64 5.02; O11 2.15 1.09 1.92; H12 2.93 1.38 2.45; Mo(s) -0.01 -0.18 0.01; Mo(s) -0.91 2.41 -0.07; Mo(s) 2.72 -0.15 0.01; Mo(s) 1.83 2.36 -0.02; O(l) 2.27 -1.77 2.65; C(l) 4.63 2.52 1.90; C(l) -1.18 3.02 1.83"}}, "notes": ["CH3CH(CH3)OH* is bound differently on the clean face (O to 2 Mo), so the two faces' values are of unlike states.", "In RPBE the reactant lies above the free molecule at this structure, so barriers and rates from that state mean little there."], "run_times": ["a search for a fragment's layers with the learned potential PET-MAD (104 atoms): 2,762 s on 16 vCPUs (AMD EPYC).", "anneals by molecular dynamics, and relaxations with a learned potential, and not DFT (88 atoms): 91 s on one shared H100.", "relaxations with a learned potential, and not DFT (88 atoms): 1 s on one shared H100.", "rev-vdW-DF2 relaxation of a slab in our DFT code, 4 runs (88 atoms): 81 to 189 s each on 16 vCPUs (AMD EPYC).", "rev-vdW-DF2 single point on a slab in our DFT code, with a search for lower electronic states, 4 runs (88 to 100 atoms): 43 to 470 s each on 16 vCPUs (AMD EPYC, Intel Xeon).", "a search for a fragment's poses with the learned potential PET-MAD (76 atoms): 435 s on 16 vCPUs (AMD EPYC).", "a search for a step's saddles with the learned potential PET-MAD, 2 runs (76 to 100 atoms): 461 to 1,944 s each on 16 vCPUs (AMD EPYC, Intel Xeon).", "a search for a fragment's poses among spectators with the learned potential PET-MAD (100 atoms): 382 s on 16 vCPUs (AMD EPYC).", "rev-vdW-DF2 search for a saddle and its ends in our DFT code, with the learned potential PET-MAD choosing the steps (100 atoms): 2,125 s on 16 vCPUs (Intel Xeon).", "r²SCAN+rVV10 single point on a slab in our DFT code, with a search for lower electronic states, 2 runs (88 to 100 atoms): 214 to 372 s each on 16 vCPUs (AMD EPYC, Intel Xeon).", "optB88-vdW single point on a slab in our DFT code, with a search for lower electronic states, 2 runs (88 to 100 atoms): 65 to 75 s each on 16 vCPUs (AMD EPYC).", "RPBE single point on a slab in our DFT code, with a search for lower electronic states, 2 runs (88 to 100 atoms): 53 to 91 s each on 16 vCPUs (AMD EPYC, Intel Xeon).", "rev-vdW-DF2 force constants of an adsorbate by finite differences in our DFT code, 2 runs (100 atoms): 502 to 1,002 s each on 16 vCPUs (AMD EPYC, Intel Xeon)."]}